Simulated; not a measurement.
{"formula": "As2Te3", "space_group": "C2/m", "property": "a dopant's or impurity's charge states, levels and formation energy", "of": {"defect": "Li on As's site", "site": ["As", "4i", 0.1175, 0, 0.4386]}, "series": ["Guests on As's site in As2Te3 (C2/m)", "Li on As's site in different crystals"], "results": {"r²SCAN+rVV10": {"method": {"name": "r²SCAN+rVV10 supercell at one k-point, searched from several starting structures in PBEsol, corrected for its size, and set against HSE06's band edges, with the energies of the states that are stable or nearly so from a larger supercell of 100 atoms at four k-points", "program": "VASP 6.6.1 for the supercells and the alignment of the band edges, and our DFT code for the host's permittivities, gap in HSE06 and competing phases, with our own scripts for the search, the relaxations and the size correction", "known_error": "As it's run here, against 16 measured levels of s and p elements on a site (12 in Si or Ge), this method was 0.09 eV off on average, or 7% of the gap (34% at worst), where guessing mid-gap is 31% off. That passed our mark. It gave no value for 2 more. For impurities of all sorts it missed our pass mark in Ge, since it lacked over a fifth of the levels and it often mistook the change from one guest to another: 29 levels were 24% of the gap off on average, and mostly too high. The tests of the method as it's run here weren't blind: the calculation, and our rules for which values count, were refined after results on those cases had been seen, though nothing was fitted to them. Formation energies were checked only for 8 interstitial 3d metals in Si, and were 0.43 eV (16%) from measured ones on average, and mostly too low.", "formation_energies": "They are VASP's, all raised by 0.01 eV, which is our DFT code's difference from it on single points at a charge of −2, each with its own elements. That is because VASP's PAW files here are lighter."}, "values": {"host_band_gap_in_HSE06_eV": 0.76, "stable_charges": [0, -2], "further_charges_may_be_stable": true, "transition_levels": [{"charges": "0/-2", "above_valence_band_eV": 0.14, "below_conduction_band_eV": 0.62}], "formation_energy_with_fermi_level_at_valence_band_top_eV": {"0": 1.02, "-2": 1.31}, "formation_energy_with_fermi_level_in_mid_gap_eV": 0.55, "growth_for_these_energies": {"favours_the_defect": "most", "chemical_potentials_from_elements_at_0_K_eV": {"Li": -1.77, "As": -0.02}, "in_equilibrium_with": ["elemental Te", "solid Li₂Te from the Materials Project"]}}, "bader_charges": {"method": "Bader's partition of r²SCAN+rVV10's density in our DFT code, on VASP's structures and spins, in units of e. They are usually much smaller than formal charges.", "by_the_cell's_charge": {"0": {"guest": 0.9, "atom_that_it_replaces": 0.07, "nearest_neighbours": [{"element": "As", "count": 1, "mean_charge": 0.02, "in_the_perfect_crystal": 0.07}, {"element": "Te", "count": 4, "mean_charge": -0.31, "in_the_perfect_crystal": -0.08}]}, "−2": {"guest": 0.88, "atom_that_it_replaces": 0.07, "nearest_neighbours": [{"element": "Te", "count": 3, "mean_charge": -0.41, "in_the_perfect_crystal": -0.07}]}}}, "second_code": {"method": "Our DFT code repeated the stable states in r²SCAN+rVV10 as single points on VASP's structures and spins, with its own PAW files and its own energies of the elements. It then searched each for a lower electronic state, with the spin free and the atoms held. The structures, the band edges, any change in a larger supercell and any hydrogen-like estimate are taken from the first calculation, so those aren't checked.", "levels_above_valence_band": {"(0/−2)": {"VASP_eV": 0.14, "dft_eV": 0.14, "difference_as_percent_of_the_gap": -0.5}}, "formation_energy_from_the_elements_in_mid_gap": {"VASP_eV": -1.21, "dft_eV": -1.21, "difference_as_percent": 0.7}, "search_by_charge": {"0": "It found no state more than 0.05 eV lower.", "−2": "It found no state more than 0.05 eV lower."}}}, "HSE06": {"method": {"name": "HSE06 supercell at one k-point, with the atoms relaxed from where r²SCAN+rVV10 left them after a search in PBEsol, and also from where the other hybrid did, and corrected for its size, with r²SCAN+rVV10's changes of energy in a larger supercell of 100 atoms at four k-points", "program": "Our DFT code, after the semilocal runs in VASP 6.6.1, with our own scripts for the search, the relaxations and the size correction", "known_error": "As it's run here, against 18 measured levels of s and p elements on a site (13 in Si or Ge), this method was 0.08 eV off on average, or 9% of the gap (36% at worst), and mostly too high, where guessing mid-gap is 32% off. That passed our mark. For impurities of all sorts it missed our pass mark in Ge, since it lacked over a fifth of the levels and it often mistook the change from one guest to another: 30 levels were 24% of the gap off on average, and mostly too high. The tests of the method as it's run here weren't blind: the calculation, and our rules for which values count, were refined after results on those cases had been seen, though nothing was fitted to them."}, "values": {"host_band_gap_eV": 0.73, "stable_charges": [0, -2], "further_charges_may_be_stable": true, "transition_levels": [{"charges": "0/-2", "above_valence_band_eV": 0.14, "below_conduction_band_eV": 0.59}]}}, "DD-RSH-CAM": {"method": {"name": "DD-RSH-CAM supercell at one k-point, with the atoms relaxed from where r²SCAN+rVV10 left them after a search in PBEsol, and also from where the other hybrid did, and corrected for its size, with r²SCAN+rVV10's changes of energy in a larger supercell of 100 atoms at four k-points", "program": "Our DFT code, after the semilocal runs in VASP 6.6.1, with our own scripts for the search, the relaxations and the size correction", "known_error": "As it's run here, against 16 measured levels of s and p elements on a site (13 in Si or Ge), this method was 0.10 eV off on average, or 10% of the gap (42% at worst), and mostly too high, where guessing mid-gap is 31% off. That passed our mark. It gave no value for 2 more. For impurities of all sorts it missed our pass mark in Ge, since it lacked over a fifth of the levels and it often mistook the change from one guest to another: 30 levels were 23% of the gap off on average, and mostly too high. The tests of the method as it's run here weren't blind: the calculation, and our rules for which values count, were refined after results on those cases had been seen, though nothing was fitted to them."}, "values": {"host_band_gap_eV": 0.6, "stable_charges": [0, -2], "further_charges_may_be_stable": true, "transition_levels": [{"charges": "0/-2", "above_valence_band_eV": 0.07, "below_conduction_band_eV": 0.53}]}}}, "formation_energy_from_the_elements_in_mid_gap": {"about": "The guest comes from its element at 0 K, and any atom that it replaces returns to its own, so no compound limits their chemical potentials. The Fermi level is in the middle of HSE06's gap, and each method has its own lowest charge there. The elements have r²SCAN's structures and magnetic orders in each method, but for weak moments and moves worth under 0.05 eV, and any change that r²SCAN found in a larger supercell is added in each. Unless it's noted otherwise, the r²SCAN and rev-vdW-DF2 values are VASP's, shifted by our DFT code's difference from it on single points in r²SCAN. The HSE06 value comes from the same code and supercells as its levels, with no dispersion forces. The rev-vdW-DF2 value comes from single points in VASP on r²SCAN's structures and spins, at each charge within 0.5 eV of the lowest in r²SCAN. HSE06's and rev-vdW-DF2's formation energies haven't been checked against measurements.", "r²SCAN+rVV10": {"program": "VASP, shifted towards our DFT code", "charge": -2, "energy_eV": -1.21}, "HSE06": {"program": "our DFT code", "charge": -2, "energy_eV": -1.28, "by_charge_with_fermi_level_at_valence_band_top_eV": {"0": -0.82, "−2": -0.55}}, "rev-vdW-DF2": {"program": "VASP, shifted towards our DFT code", "charge": -2, "energy_eV": -0.93}, "agreement": {"on_the_sign": "they agree", "spread_eV": 0.35, "spread_as_percent_of_the_mean_size": 31}}, "explaining_quantities": {"about": "These are for the first supercell, and the charges that came out stable, except those whose energy is only an estimate. Each functional relaxes from the last one's structure, and stops once it's predicted to gain under 8 meV more (16 in r²SCAN, after its first step), so distances may be a few hundredths of an Å off its own minimum, or still the last one's. One k-point can split bonds that should be equal, by as much as 6% for a soft centre in a narrow gap, and so a splitting of that size doesn't show a real distortion. A guest's move off its site may be false too. Orbitals are Kohn–Sham ones at the supercell's one k-point, which misses the band edges, and count from that functional's own valence-band top with no correction for the cell's charge, so they aren't transition levels. The nearest atoms needn't all be bonded.", "host_band_edges_on_r²SCAN+rVV10's_structure_with_the_mean_potentials_aligned": {"r²SCAN+rVV10": {"valence_band_top_eV": 0.0, "conduction_band_bottom_eV": 0.52}, "HSE06": {"valence_band_top_eV": -0.15, "conduction_band_bottom_eV": 0.61}}, "host_static_permittivity_in_r²SCAN_principal_values": [21.2, 119.8, 139.8], "r²SCAN+rVV10": {"moments_and_shares": "within VASP's atomic spheres", "nearest_atoms_of_the_replaced_atom_Å": {"Te": [2.61, 2.7]}, "by_charge": {"0": {"nearest_atoms_Å": {"Te": [2.88, 3.24, 3.27, 3.58]}, "guest_off_its_site_Å": 0.67, "largest_move_of_a_host_atom_Å": 1.42, "the_cell's_moment_μB": 0, "highest_filled_orbital": {"eV": -0.08, "percent_on_the_guest": 0}, "lowest_empty_orbital": {"eV": 0.82, "percent_on_the_guest": 0}}, "-2": {"nearest_atoms_Å": {"Te": [2.81, 2.81]}, "guest_off_its_site_Å": 0.31, "largest_move_of_a_host_atom_Å": 0.25, "the_cell's_moment_μB": 0, "highest_filled_orbital": {"eV": -0.11, "percent_on_the_guest": 0}, "lowest_empty_orbital": {"eV": 0.66, "percent_on_the_guest": 0}}}}, "HSE06": {"moments_and_shares": "Hirshfeld's and Voronoi's, in our DFT code", "nearest_atoms_of_the_replaced_atom_Å": {"Te": [2.59, 2.68]}, "by_charge": {"0": {"nearest_atoms_Å": {"Te": [3.16, 3.18], "As": [3.51]}, "guest_off_its_site_Å": 0.44, "largest_move_of_a_host_atom_Å": 1.41, "the_cell's_moment_μB": 0, "highest_filled_orbital": {"eV": -0.14, "percent_on_the_guest": 1}, "lowest_empty_orbital": {"eV": 1.11, "percent_on_the_guest": 0}}, "-2": {"nearest_atoms_Å": {"Te": [2.83, 2.83, 3.33, 3.34]}, "guest_off_its_site_Å": 0.3, "largest_move_of_a_host_atom_Å": 0.28, "the_cell's_moment_μB": 0, "highest_filled_orbital": {"eV": -0.15, "percent_on_the_guest": 1}, "lowest_empty_orbital": {"eV": 0.95, "percent_on_the_guest": 1}}}}, "DD-RSH-CAM": {"moments_and_shares": "Hirshfeld's and Voronoi's, in our DFT code", "nearest_atoms_of_the_replaced_atom_Å": {"Te": [2.6]}, "by_charge": {"0": {"nearest_atoms_Å": {"Te": [3.24, 3.27], "As": [3.25]}, "guest_off_its_site_Å": 0.61, "largest_move_of_a_host_atom_Å": 1.42, "the_cell's_moment_μB": 0, "highest_filled_orbital": {"eV": -0.11, "percent_on_the_guest": 1}, "lowest_empty_orbital": {"eV": 0.95, "percent_on_the_guest": 1}}, "-2": {"nearest_atoms_Å": {"Te": [2.82, 2.82, 3.32, 3.33]}, "guest_off_its_site_Å": 0.31, "largest_move_of_a_host_atom_Å": 0.25, "the_cell's_moment_μB": 0, "highest_filled_orbital": {"eV": -0.13, "percent_on_the_guest": 1}, "lowest_empty_orbital": {"eV": 0.81, "percent_on_the_guest": 1}}}}}, "structure": {"host": {"relaxed_in": "r²SCAN+rVV10", "relaxed_by": "our DFT code", "cell": {"a": 14.613, "b": 4.022, "c": 9.989, "beta": 94.73}, "sites": [["As", "4i", 0.1175, 0, 0.4386], ["As", "4i", 0.2951, 0, 0.8586], ["Te", "4i", 0.1283, 0, 0.9679], ["Te", "4i", 0.2785, 0, 0.3361], ["Te", "4i", 0.4653, 0, 0.7121]], "starting_structure": "a measured one from the Crystallography Open Database"}, "defect_in_r²SCAN+rVV10": {"supercell_vectors_Å": [[-0.856, 0.0, 9.952], [7.307, -10.054, 0.024], [7.307, 10.054, 0.024]], "the_16_nearest_atoms_from_the_guest_by_charge_Å": {"0": [["Te", -0.68, 1.95, -2.0], ["Te", -0.71, -2.01, -1.93], ["As", -3.03, -0.06, 0.89], ["Te", 1.98, -1.96, 1.66], ["Te", 2.05, 1.93, 1.66], ["Te", -1.92, 1.95, 2.31], ["Te", -1.87, -2.01, 2.39], ["As", 0.23, 3.97, -0.61], ["As", 0.28, -3.98, -0.52], ["As", 1.79, -2.06, -3.4], ["As", 1.89, 2.03, -3.41], ["Te", 4.2, -0.07, -1.45], ["As", 2.73, -0.03, 3.77], ["Te", 0.18, -0.01, 4.73], ["Te", -4.25, 2.01, -1.42], ["As", 4.49, -1.98, 0.92]], "-2": [["Te", 2.46, 0.0, -1.09], ["Te", -1.0, -2.04, -1.66], ["Te", -1.0, 2.04, -1.66], ["Te", 1.64, -2.0, 2.06], ["Te", 1.65, 2.0, 2.06], ["As", -3.14, 0.01, 1.29], ["As", 1.67, -1.9, -2.87], ["As", 1.67, 1.91, -2.87], ["Te", -2.06, -2.02, 2.75], ["Te", -2.06, 2.02, 2.75], ["As", -0.08, -4.06, -0.31], ["As", -0.08, 4.07, -0.31], ["As", 4.15, -2.0, 1.26], ["As", 4.15, 2.0, 1.26], ["As", 2.39, 0.0, 4.15], ["Te", 2.45, -4.01, -1.06]]}}}, "notes": {"on all the methods": ["Charges from 0 to −2 were calculated, in a supercell of 50 atoms whose images lie 10.0 Å apart. There, at one mean-value k-point, away from Γ, VASP relaxed 54 defect structures with PBEsol, and then, with r²SCAN+rVV10, the best at each charge that the defect held. A relaxation stops, often at its first step in the second functional, once it is predicted to gain under 4 meV more in the first or 8 meV in the second (16 after its first step), and that gain is counted. One that runs out of steps may have up to 50 meV left. The size correction (after Kumagai and Oba) uses a static permittivity of 21 to 140 by axis. Of the structures in PBEsol, 16 began from random distortions on the reported site, at charges of 0 and −2, and eight of these came to no usable end. Where PBEsol left other forms near the best there, the lowest few were relaxed in r²SCAN+rVV10 too. Last, one in PBEsol began from the best structure of a nearby charge. That stage, with its finds carried to nearby charges, lowered the first supercell's own state by 0.36 eV at 0. Since the first supercell's size can decide between close structures, three more of them, at charges of 0 and −2, were relaxed in r²SCAN+rVV10 in a larger one too. No clearly lower state came of that. Each of two sites of As had its own search through the charges. The numbers here are for the site As1, on which the defect costs least in r²SCAN+rVV10, to within 0.05 eV, at a charge of 0.", "No run was made at a positive charge, since the search stops where PBEsol shows no level of the defect's own for more holes, so such a state isn't ruled out.", "The levels on the other site are only for information, and are from r²SCAN+rVV10's energies in the first supercell, counted from HSE06's valence-band top. On As2 it costs 0.10 eV less in mid-gap, and has (0/−1) shallow, under 0.01 eV from the valence-band top by a hydrogen-like model; (−1/−2) shallow, under 0.01 eV from the valence-band top by a hydrogen-like model.", "This Li has no valence electron left to give once the defect's charge is −2, so at 0 the further holes are on the host's atoms.", "Only the nearest neighbours are listed, so longer bonds may be left out.", "An element's sites are numbered in the order in which the structure lists them.", "Every value leaves out spin–orbit coupling, which in r²SCAN+rVV10 narrows the host's gap by 0.14 eV (26%).", "The host was relaxed with its symmetry kept. On a coarser k-mesh that both codes took, VASP's gap with the supercell's PAW files differs from our DFT code's in HSE06 by −0.042 eV (−5.5%), and in DD-RSH-CAM by −0.019 eV (−3.1%). The conduction-band bottom is set by our DFT code's gap, so depths below it from VASP's cells would change by as much against VASP's own.", "DD-RSH-CAM's share of exact exchange comes from the electronic permittivity in r²SCAN, and wasn't made self-consistent. Fitted to the screening in the random-phase approximation on r²SCAN's bands, its inverse range is 1.20 Å⁻¹.", "The search can still miss a lower structure. In 91 settled defects of a random sample, twelve further random starting structures at each charge that they held lowered the least energy at some Fermi level by over 0.1 eV in 11, in r²SCAN's first supercell. The median of those falls was 0.4 eV (17% of the gap), and the largest 1.9 eV. Counting unstable charges too, 27 of 424 states fell by over 0.1 eV. This record's values include no such further random structures.", "At a charge of 0, the stage with random starts replaced the search's earlier state, for a gain of under 0.5 eV. That earlier state may not have gone on to any larger supercell or hybrid, where it could be the lower. ", "To scale any error here, 0.1 eV is 13% of this crystal's gap in HSE06. The tests and other runs of ours that the methods' notes cite mostly used earlier builds of the programs."], "on r²SCAN+rVV10": ["Aligned by the mean electrostatic potential, HSE06's valence-band top lies 0.15 eV below r²SCAN+rVV10's, and its conduction-band bottom 0.09 eV above r²SCAN+rVV10's, whose gap is 0.52 eV with the supercell's settings. Unless it is said below, a deep level stays put while those edges move, so its depth changes by that edge's shift.", "With r²SCAN+rVV10, VASP also relaxed the states that are stable or nearly so in a larger supercell, of 100 atoms whose images lie 14.6 Å apart, and corrected them likewise. That changed their energies by +0.35 eV at 0 and +0.13 eV at −2. In that cell they and the perfect crystal were last relaxed with four k-points in place of one, which by itself changed their energies by up to 0.05 eV. The results include those changes, while the structures are the first cell's. Any other charge takes the change of the nearest one that was repeated. Counting from the valence-band top, the first cell alone gave (0/−2) at 0.25 eV. A still larger cell might move (0/−2) and the formation energy by up to as much again, either way.", "The level (0/−2) takes more than one electron at once (negative U), and there the charge −1 lies 0.14 eV higher by a hydrogen-like estimate.", "With the Fermi level less than 0.11 eV below the conduction-band bottom its energy is below zero, so it would form until it had pushed the Fermi level back.", "The chemical potentials rest on energies at 0 K in r²SCAN+rVV10, by our DFT code, of the elements, the host and any competing phases, each relaxed within its symmetry and searched for lower magnetic states in small cells. Those phases were picked from lists of known and predicted crystals by earlier calculations and learned potentials' estimates, so one may have been missed. Unmeasured cells that seem to be only the host with a little of the guest weren't counted."], "on HSE06": ["Our DFT code then relaxed the perfect cell and three of the defect's structures in HSE06, on the same lattice but without dispersion forces. The perfect cell's atoms moved by up to 0.03 Å, which gained 0.08 eV, and the defect's structures were given the same moves beforehand. The valence-band top and the gap of 0.73 eV are HSE06's by our DFT code for the crystal's own cell, whose atoms were relaxed likewise, but on a k-mesh and with its symmetry kept. That narrowed the gap by 0.03 eV.", "At each structure's end our DFT code searched for a lower electronic state, with the net spin free. The atoms were held in that search, so it can miss a state that is lower only once they have moved. For the states that count it found none more than 0.03 eV lower.", "At a charge of 0 the defect was also relaxed from the structure and spin that it has in DD-RSH-CAM, which gave no clearly lower state that it holds tightly.", "With r²SCAN+rVV10, VASP also relaxed the states that are stable or nearly so in a larger supercell, of 100 atoms whose images lie 14.6 Å apart, and corrected them likewise. That changed their energies by +0.35 eV at 0 and +0.13 eV at −2. In that cell they and the perfect crystal were last relaxed with four k-points in place of one, which by itself changed their energies by up to 0.05 eV. HSE06 wasn't run in that cell, and its energies at those charges are given the same changes. A still larger cell might move a level by up to as much again, either way. Any other charge takes the change of the nearest one that was repeated.", "As the Fermi level rises through the gap, the defect's charge goes from 0 to −2. (0/−2) lies 0.14 eV above the valence-band top and 0.59 eV below the conduction-band bottom. It takes more than one electron at once (negative U), and there the charge −1 lies 0.13 eV higher by a hydrogen-like estimate. No positive state was found to be stable in the gap.", "Counting from the valence-band top, the study from r²SCAN+rVV10's energies, in HSE06's gap of 0.76 eV on r²SCAN's structure, has (0/−2) at 0.15 eV.", "The defect's own relaxation in HSE06 gained 0.10 eV at 0 and 0.04 eV at −2."], "on DD-RSH-CAM": ["Our DFT code then relaxed the perfect cell and three of the defect's structures in DD-RSH-CAM, on the same lattice but without dispersion forces. The perfect cell's atoms moved by up to 0.02 Å, which gained 0.01 eV, and the defect's structures were given the same moves beforehand. The valence-band top and the gap of 0.60 eV are DD-RSH-CAM's by our DFT code for the crystal's own cell, whose atoms were relaxed likewise, but on a k-mesh and with its symmetry kept. That hardly changed the gap. DD-RSH-CAM's share of exact exchange falls from 100% at short range to 3% at long range, which is the inverse of the crystal's electronic permittivity, and is half way between at 0.4 Å.", "At each structure's end our DFT code searched for a lower electronic state, with the net spin free. The atoms were held in that search, so it can miss a state that is lower only once they have moved. For the states that count it found none more than 0.03 eV lower.", "At a charge of 0 the defect was also relaxed from the structure and spin that it has in HSE06, which gave no clearly lower state that it holds tightly.", "With r²SCAN+rVV10, VASP also relaxed the states that are stable or nearly so in a larger supercell, of 100 atoms whose images lie 14.6 Å apart, and corrected them likewise. That changed their energies by +0.35 eV at 0 and +0.13 eV at −2. In that cell they and the perfect crystal were last relaxed with four k-points in place of one, which by itself changed their energies by up to 0.05 eV. DD-RSH-CAM wasn't run in that cell, and its energies at those charges are given the same changes. A still larger cell might move a level by up to as much again, either way. Any other charge takes the change of the nearest one that was repeated.", "As the Fermi level rises through the gap, the defect's charge goes from 0 to −2. (0/−2) lies 0.07 eV above the valence-band top and 0.53 eV below the conduction-band bottom. It takes more than one electron at once, but there the charge −1 lies 0.07 eV higher by a hydrogen-like estimate, so near that a negative U isn't shown. No positive state was found to be stable in the gap.", "Counting from the valence-band top, the study from r²SCAN+rVV10's energies, in HSE06's gap of 0.8 eV, has (0/−2) at 0.15 eV. That puts (0/−2) 0.62 eV below HSE06's conduction-band bottom.", "The defect's own relaxation in DD-RSH-CAM gained 0.03 eV at 0 and 0.02 eV at −2."]}, "run_times": ["HSE06 single point, with a search for lower states, in our DFT code (50 atoms): 16 s on one H200.", "HSE06 relaxation, with a search for lower states, in our DFT code (50 atoms): 18 s on one H200.", "HSE06 band edges of the host in our DFT code (10 atoms): 23 s on 16 vCPUs (AMD EPYC).", "HSE06 relaxation of the host's own cell in our DFT code (10 atoms): 131 s on 8 vCPUs (Intel Xeon).", "HSE06 band edges of the host in our DFT code (10 atoms): 117 s on 8 vCPUs (Intel Xeon).", "HSE06 relaxation, with a search for lower states, in our DFT code, 4 runs (50 atoms): 287 to 2,386 s each on 8 vCPUs (AMD EPYC, Intel Xeon).", "DD-RSH-CAM single point, with a search for lower states, in our DFT code (50 atoms): 25 s on one H200.", "DD-RSH-CAM relaxation, with a search for lower states, in our DFT code (50 atoms): 12 s on one H200.", "DD-RSH-CAM band edges of the host in our DFT code (10 atoms): 25 s on 16 vCPUs (AMD EPYC).", "DD-RSH-CAM relaxation of the host's own cell in our DFT code (10 atoms): 118 s on 8 vCPUs (Intel Xeon).", "DD-RSH-CAM band edges of the host in our DFT code (10 atoms): 53 s on 8 vCPUs (AMD EPYC).", "DD-RSH-CAM relaxation, with a search for lower states, in our DFT code, 3 runs (50 atoms): 421 to 645 s each on 8 vCPUs (Intel Xeon).", "HSE06 single point of a reference in our DFT code, 2 runs (1 to 2 atoms): 7 to 28 s each on 8 vCPUs (AMD EPYC).", "r²SCAN+rVV10 single point, with a search for lower states, in our DFT code, 3 runs (50 atoms): 35 to 61 s each on 8 vCPUs (AMD EPYC).", "r²SCAN+rVV10 single point of a reference in our DFT code, 2 runs (1 to 2 atoms): 3 to 8 s each on 8 vCPUs (AMD EPYC, Intel Xeon)."]}